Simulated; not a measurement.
{"material": "amorphous SiO₂/largely crystalline HfO₂ with an oxide layer of 75% Nb and 25% Ac", "family": "dipole layers between amorphous silica and largely crystalline hafnia", "design": {"dopant": "Ac", "codopant": "Nb", "share": 75}, "added_cations_1e14_per_cm2": {"Ac": 1.81, "Nb": 5.44}, "method": "Learned potentials made this structure. NEP89 quenched the two films, and PET-MAD relaxed them, and then, with every mass set to 25 u, melted the middle of the stack at 5000 K, held it at 3200 K for 4.5 ps, cooled it to 1400 K in 9 ps and then to 100 K, and relaxed it. r²SCAN at 500 eV (PAW, Γ point, dipole correction) then relaxed it for up to 12 steps, towards 0.12 eV/Å. Atoms tagged 0 stayed where the potentials put them, and those tagged 2 moved as one body. The undoped stacks' and crystalline oxides' values were calculated beforehand in the DFT code, with the same PAW files. A threshold shift is the vacuum step of a blank, which is the same stack with a layer of HfO₂, less this stack's.", "check_against_measurements": "This method missed its check: for six elements, differences between mean shifts were 0.32 V off, where 0.25 was allowed and predicting no change gives 0.44. That supports a large change's direction, and not its size. The other quantities are unchecked. No measured shift was compared for Ac. No measured shift was compared for Nb.", "limits": "There is no silicon channel, gate metal or fixed charge, and the layer was put at the interface by hand. The potentials have no explicit long-range electrostatics. PET-MAD's energies favour large dipoles more than r²SCAN's do, so it probably exaggerates differences between layers. The slab's free faces can set its gap. The melt's height is fixed by an assumed volume for each oxide, which the added thickness mostly repeats.", "note": "This is one small glass. Its step scatters from glass to glass by 0.6 to 1.2 V, depending on the layer, so only the mean of many is a prediction. A state's shares are as the DFT code divides it among the atoms, and another division would give other shares.", "zero_of_the_shifts": "The blank only adds HfO₂ to HfO₂, which should shift nothing, yet its vacuum step lies 0.26 ± 0.05 V from that of the stack with no layer, for an unknown cause. So the zero of these shifts is unsure by about that much, and those from the blank were mostly more negative than the measured ones. This layer's mean shift is negative from the blank and positive from the stack with no layer, so the calculation doesn't show which way it moves a threshold.", "threshold_shift_of_all_cells_V": {"mean": -0.181, "standard_error": 0.074, "cells": 128, "mean_from_the_stack_with_no_layer": 0.084}, "r2SCAN": {"vacuum_step_hafnia_less_silica_eV": -1.883, "slab_gap_eV": 3.392, "highest_filled_state_shares": {"Si": 0.03, "O": 0.95, "Hf": 0.0, "Nb": 0.01, "Ac": 0.02}, "lowest_empty_state_shares": {"Si": 0.0, "O": 0.32, "Hf": 0.06, "Nb": 0.62, "Ac": 0.0}, "threshold_shift_V": -0.029, "largest_force_left_eV_per_angstrom": 0.107, "dopants": {"Ac": {"effective_coordination_number": 5.65, "oxygen_bond_angstrom": 2.542, "share_of_its_oxygens_on_Si": 0.09, "share_of_its_oxygens_on_Hf": 0.45}, "Nb": {"effective_coordination_number": 4.35, "oxygen_bond_angstrom": 1.91, "share_of_its_oxygens_on_Si": 0.12, "share_of_its_oxygens_on_Hf": 0.58}}, "Si_O_Si_bridges": 46, "oxygens_on_one_Si": 4, "O_O_bonds": 0}, "structure_from_the_learned_potentials": {"cell_angstrom": [10.5, 10.5, 30.0], "elements": "Si Si O O O O Si Si O Si Si Si O O Si O O O O O Si Si Si O Si Si O O Si Si O Si O O O O O Si Si O O O O O O O O O O O Si O Si O O O Si O O O Si O O O O O O O O Si Si O O O O O O O O Hf Hf O Hf Hf O O Hf O O Hf Hf O O O Hf O O O O O O O Hf O O Hf Hf Hf Hf O O Hf Hf O O O Hf Hf O O O O O O Hf O O Hf Hf O O O O Hf O O Hf O O O Hf O Hf O Nb O Ac Nb Nb Nb Nb O O O O O O O Nb O O O O O O O Ac O O O", "tags": "01010001011101111101010101100000111011110001101110110101101000011001101012222211222222211221121212121111111222211221222111212212121221111122111111111111111111111111111111", "positions_angstrom": [[0.085, 1.847, 6.362], [1.038, 8.162, 9.427], [5.733, 1.923, 9.024], [1.46, 3.193, 11.531], [9.48, 2.924, 5.73], [9.494, 8.159, 6.301], [8.336, 3.964, 6.357], [1.078, 9.23, 12.447], [6.788, 7.422, 6.072], [3.058, 3.164, 11.443], [6.931, 1.704, 10.076], [3.724, 0.173, 12.411], [6.843, 3.628, 5.783], [10.368, 5.166, 12.378], [4.618, 8.233, 11.196], [3.601, 4.41, 12.322], [5.808, 5.68, 11.72], [10.418, 10.179, 12.974], [8.656, 5.58, 6.253], [7.968, 7.011, 12.879], [0.212, 9.227, 6.653], [10.459, 3.754, 11.574], [4.4, 2.756, 8.629], [9.483, 2.697, 12.386], [8.275, 7.118, 6.733], [8.77, 7.164, 9.815], [1.261, 8.975, 10.824], [4.267, 8.167, 5.29], [3.259, 9.254, 6.04], [3.869, 7.798, 8.409], [1.657, 8.867, 5.929], [5.261, 3.991, 6.044], [7.219, 1.813, 13.365], [8.12, 5.871, 10.568], [3.756, 7.131, 12.052], [4.216, 2.88, 5.418], [3.989, 9.718, 11.127], [6.602, 0.433, 12.776], [7.384, 5.721, 12.007], [3.615, 3.302, 9.925], [1.594, 2.156, 5.812], [10.28, 0.24, 6.166], [2.362, 7.375, 8.836], [4.843, 7.808, 9.672], [2.45, 9.943, 13.089], [8.092, 7.309, 8.354], [8.37, 1.506, 9.361], [3.516, 1.72, 12.009], [7.124, 3.011, 11.025], [3.715, 9.208, 7.611], [7.888, 2.973, 12.465], [8.454, 8.47, 10.775], [5.203, 6.975, 5.969], [7.653, 4.472, 12.984], [8.313, 3.641, 7.938], [7.675, 9.741, 13.164], [7.621, 8.453, 12.167], [0.012, 2.103, 7.963], [10.376, 7.04, 9.659], [4.516, 6.73, 7.409], [3.172, 1.799, 6.089], [5.078, 5.465, 5.344], [3.427, 1.845, 7.7], [4.846, 5.832, 14.178], [9.924, 3.662, 10.03], [3.462, 0.288, 5.533], [4.916, 3.97, 7.656], [5.098, 0.166, 13.313], [6.612, 0.511, 11.137], [9.313, 2.744, 8.831], [4.452, 5.75, 12.61], [0.502, 9.185, 8.271], [3.823, 3.753, 15.77], [4.331, 4.252, 22.897], [1.854, 2.496, 24.655], [4.664, 6.001, 24.709], [9.913, 2.494, 24.709], [1.855, 5.999, 24.656], [6.632, 9.123, 16.999], [9.44, 5.944, 19.429], [3.221, 9.498, 23.182], [7.103, 9.5, 24.653], [5.808, 7.747, 24.283], [0.557, 4.244, 24.284], [4.331, 0.749, 22.898], [1.803, 7.749, 22.696], [0.556, 7.745, 24.283], [9.319, 5.992, 17.365], [0.128, 4.256, 19.034], [0.559, 0.744, 24.285], [8.472, 9.497, 23.182], [5.325, 4.246, 19.019], [5.664, 6.016, 20.784], [9.583, 0.746, 22.897], [4.123, 2.684, 19.342], [7.054, 7.745, 22.696], [1.572, 9.779, 16.31], [1.854, 9.496, 24.655], [0.068, 7.729, 19.156], [7.105, 6.0, 24.656], [4.172, 5.967, 17.203], [2.939, 9.509, 21.092], [6.737, 4.264, 20.574], [9.187, 4.811, 15.01], [2.49, 0.015, 18.796], [1.552, 7.682, 20.635], [1.496, 4.239, 20.618], [3.22, 6.001, 23.182], [5.806, 0.747, 24.284], [4.663, 9.497, 24.709], [7.101, 2.496, 24.654], [4.111, 9.392, 19.478], [8.176, 7.653, 16.779], [9.914, 5.995, 24.707], [1.803, 4.248, 22.699], [8.087, 7.679, 18.994], [8.47, 2.494, 23.183], [8.471, 5.996, 23.182], [4.661, 2.501, 24.71], [8.219, 9.564, 20.8], [2.913, 2.424, 20.937], [6.932, 6.139, 16.38], [9.581, 4.243, 22.898], [8.176, 2.463, 20.944], [3.221, 2.5, 23.182], [7.053, 0.747, 22.698], [9.372, 2.96, 17.136], [5.806, 4.249, 24.285], [9.355, 2.536, 19.217], [7.051, 4.249, 22.699], [8.054, 4.3, 19.013], [1.804, 0.75, 22.697], [9.582, 7.746, 22.895], [6.749, 7.761, 20.566], [5.347, 7.812, 19.073], [2.952, 6.022, 21.072], [6.686, 0.827, 20.554], [2.794, 4.462, 19.099], [4.332, 7.749, 22.895], [9.913, 9.495, 24.708], [1.446, 0.69, 20.507], [0.409, 5.962, 20.884], [4.183, 6.074, 19.294], [5.672, 9.545, 20.857], [2.627, 0.669, 16.783], [7.616, 1.044, 18.71], [10.038, 0.148, 15.21], [9.524, 9.351, 19.29], [8.286, 4.44, 16.537], [6.424, 0.416, 17.088], [10.345, 6.355, 14.005], [8.167, 6.004, 21.037], [2.718, 2.276, 17.956], [4.533, 0.511, 16.421], [0.41, 9.474, 20.817], [9.355, 7.684, 15.144], [0.775, 7.749, 13.093], [6.556, 3.684, 16.213], [5.103, 5.024, 15.911], [1.206, 5.782, 14.98], [9.281, 9.386, 17.414], [5.628, 2.518, 20.85], [5.099, 0.771, 19.004], [1.473, 1.796, 15.765], [2.859, 7.716, 19.127], [10.296, 0.659, 19.086], [1.623, 4.089, 16.729], [6.052, 8.355, 11.884], [7.606, 0.895, 15.869], [0.401, 2.454, 20.686]]}, "structure_after_r2SCAN": {"cell_angstrom": [10.5, 10.5, 30.0], "elements": "Si Si O O O O Si Si O Si Si Si O O Si O O O O O Si Si Si O Si Si O O Si Si O Si O O O O O Si Si O O O O O O O O O O O Si O Si O O O Si O O O Si O O O O O O O O Si Si O O O O O O O O Hf Hf O Hf Hf O O Hf O O Hf Hf O O O Hf O O O O O O O Hf O O Hf Hf Hf Hf O O Hf Hf O O O Hf Hf O O O O O O Hf O O Hf Hf O O O O Hf O O Hf O O O Hf O Hf O Nb O Ac Nb Nb Nb Nb O O O O O O O Nb O O O O O O O Ac O O O", "tags": "01010001011101111101010101100000111011110001101110110101101000011001101012222211222222211221121212121111111222211221222111212212121221111122111111111111111111111111111111", "positions_angstrom": [[0.085, 1.847, 6.362], [1.046, 8.158, 9.408], [5.733, 1.923, 9.024], [1.481, 3.071, 11.543], [9.48, 2.924, 5.73], [9.494, 8.159, 6.301], [8.336, 3.964, 6.357], [1.156, 9.164, 12.397], [6.788, 7.422, 6.072], [3.079, 3.146, 11.436], [6.935, 1.713, 10.069], [3.768, 0.174, 12.384], [6.843, 3.628, 5.783], [10.47, 5.113, 12.281], [4.648, 8.245, 11.171], [3.585, 4.431, 12.284], [5.837, 5.638, 11.592], [10.434, 10.006, 12.949], [8.656, 5.58, 6.253], [7.935, 7.01, 12.855], [0.212, 9.227, 6.653], [10.496, 3.678, 11.533], [4.4, 2.756, 8.629], [9.474, 2.678, 12.347], [8.275, 7.118, 6.733], [8.793, 7.155, 9.803], [1.318, 8.983, 10.777], [4.267, 8.167, 5.29], [3.259, 9.254, 6.04], [3.869, 7.798, 8.409], [1.657, 8.867, 5.929], [5.261, 3.991, 6.044], [7.184, 1.839, 13.34], [8.187, 5.849, 10.561], [3.814, 7.133, 12.04], [4.216, 2.88, 5.418], [4.018, 9.73, 11.091], [6.627, 0.431, 12.762], [7.399, 5.723, 11.972], [3.61, 3.305, 9.916], [1.594, 2.156, 5.812], [10.28, 0.24, 6.166], [2.362, 7.375, 8.836], [4.861, 7.81, 9.652], [2.481, 9.956, 13.054], [8.092, 7.309, 8.354], [8.377, 1.508, 9.363], [3.601, 1.73, 12.009], [7.128, 3.03, 11.004], [3.715, 9.208, 7.611], [7.885, 2.98, 12.446], [8.482, 8.46, 10.757], [5.203, 6.975, 5.969], [7.671, 4.484, 12.973], [8.313, 3.641, 7.938], [7.702, 9.746, 13.13], [7.644, 8.454, 12.146], [0.012, 2.103, 7.963], [10.396, 7.032, 9.642], [4.516, 6.73, 7.409], [3.172, 1.799, 6.089], [5.078, 5.465, 5.344], [3.427, 1.845, 7.7], [5.04, 5.774, 14.066], [9.964, 3.651, 10.001], [3.462, 0.288, 5.533], [4.916, 3.97, 7.656], [5.126, 0.134, 13.299], [6.617, 0.522, 11.124], [9.313, 2.744, 8.831], [4.514, 5.732, 12.529], [0.502, 9.185, 8.271], [4.242, 3.492, 15.431], [4.716, 3.954, 22.698], [2.24, 2.199, 24.456], [5.048, 5.704, 24.51], [10.298, 2.197, 24.511], [2.24, 5.701, 24.457], [6.971, 8.82, 16.865], [9.825, 5.648, 19.237], [3.606, 9.201, 22.983], [7.488, 9.202, 24.455], [6.194, 7.45, 24.085], [0.942, 3.946, 24.086], [4.716, 0.452, 22.699], [2.188, 7.452, 22.498], [0.941, 7.448, 24.085], [9.672, 5.722, 17.196], [0.503, 3.96, 18.836], [0.944, 0.447, 24.086], [8.856, 9.2, 22.983], [5.717, 3.948, 18.831], [6.047, 5.708, 20.599], [9.968, 0.448, 22.698], [4.507, 2.394, 19.165], [7.439, 7.447, 22.498], [1.849, 9.558, 16.286], [2.24, 9.199, 24.456], [0.455, 7.433, 18.954], [7.49, 5.703, 24.458], [4.446, 5.607, 17.025], [3.338, 9.199, 20.896], [7.127, 3.964, 20.374], [9.516, 4.556, 14.866], [2.907, -0.193, 18.655], [1.94, 7.393, 20.43], [1.862, 3.936, 20.424], [3.605, 5.703, 22.984], [6.191, 0.45, 24.086], [5.048, 9.2, 24.51], [7.486, 2.199, 24.455], [4.492, 9.104, 19.271], [8.489, 7.366, 16.638], [10.299, 5.698, 24.508], [2.188, 3.95, 22.5], [8.468, 7.383, 18.847], [8.855, 2.197, 22.984], [8.856, 5.698, 22.983], [5.046, 2.204, 24.511], [8.607, 9.275, 20.628], [3.288, 2.126, 20.756], [7.25, 5.865, 16.27], [9.966, 3.946, 22.699], [8.566, 2.181, 20.756], [3.606, 2.202, 22.983], [7.438, 0.45, 22.499], [9.73, 2.624, 16.929], [6.191, 3.952, 24.087], [9.732, 2.226, 19.003], [7.436, 3.952, 22.5], [8.429, 4.0, 18.796], [2.188, 0.452, 22.498], [9.967, 7.449, 22.696], [7.114, 7.46, 20.379], [5.725, 7.499, 18.888], [3.341, 5.746, 20.877], [7.075, 0.538, 20.367], [3.179, 4.154, 18.944], [4.717, 7.452, 22.697], [10.298, 9.198, 24.51], [1.829, 0.401, 20.32], [0.797, 5.672, 20.689], [4.562, 5.772, 19.106], [6.05, 9.252, 20.65], [2.98, 0.416, 16.581], [8.019, 0.747, 18.552], [10.292, 0.09, 15.206], [9.908, 9.052, 19.116], [8.633, 4.149, 16.379], [6.729, 0.107, 16.952], [10.66, 6.216, 13.898], [8.552, 5.684, 20.845], [3.198, 2.024, 17.709], [4.873, 0.104, 16.284], [0.803, 9.174, 20.628], [9.605, 7.439, 15.0], [1.016, 7.644, 13.003], [6.915, 3.453, 15.974], [5.449, 4.8, 15.679], [1.54, 5.613, 14.825], [9.606, 9.108, 17.272], [6.011, 2.229, 20.675], [5.512, 0.492, 18.822], [1.866, 1.567, 15.567], [3.241, 7.44, 18.922], [10.695, 0.36, 18.901], [2.057, 3.885, 16.518], [6.079, 8.374, 11.844], [7.841, 0.682, 15.716], [0.774, 2.161, 20.488]]}, "run_times": ["melt and quench of 2 cells with the learned potential PET-MAD, 64 runs (170 atoms): 3,037 to 6,193 s each on 4 vCPUs (AMD EPYC, Intel Xeon).", "r²SCAN relaxation, 128 runs (170 atoms): 350 to 2,711 s each on 16 vCPUs (AMD EPYC, Intel Xeon).", "HSE06 single point, 4 runs (170 atoms): 1,071 to 3,193 s each on 16 vCPUs (AMD EPYC, Intel Xeon)."]}